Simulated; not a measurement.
{"material": "amorphous SiO₂/largely crystalline HfO₂ with an oxide layer of Ce", "family": "dipole layers between amorphous silica and largely crystalline hafnia", "design": {"dopant": "Ce", "codopant": null, "share": 50}, "added_cations_1e14_per_cm2": {"Ce": 7.26}, "method": "Learned potentials made this structure. NEP89 quenched the two films, and PET-MAD relaxed them, and then, with every mass set to 25 u, melted the middle of the stack at 5000 K, held it at 3200 K for 4.5 ps, cooled it to 1400 K in 9 ps and then to 100 K, and relaxed it. r²SCAN at 500 eV (PAW, Γ point, dipole correction) then relaxed it for up to 12 steps, towards 0.12 eV/Å. Atoms tagged 0 stayed where the potentials put them, and those tagged 2 moved as one body. The undoped stacks' and crystalline oxides' values were calculated beforehand in the DFT code, with the same PAW files. A threshold shift is the vacuum step of a blank, which is the same stack with a layer of HfO₂, less this stack's.", "check_against_measurements": "This method missed its check: for six elements, differences between mean shifts were 0.32 V off, where 0.25 was allowed and predicting no change gives 0.44. That supports a large change's direction, and not its size. The other quantities are unchecked. No measured shift was compared for Ce.", "limits": "There is no silicon channel, gate metal or fixed charge, and the layer was put at the interface by hand. The potentials have no explicit long-range electrostatics. PET-MAD's energies favour large dipoles more than r²SCAN's do, so it probably exaggerates differences between layers. The slab's free faces can set its gap. The melt's height is fixed by an assumed volume for each oxide, which the added thickness mostly repeats.", "note": "This is one small glass. Its step scatters from glass to glass by 0.6 to 1.2 V, depending on the layer, so only the mean of many is a prediction. A state's shares are as the DFT code divides it among the atoms, and another division would give other shares.", "zero_of_the_shifts": "The blank only adds HfO₂ to HfO₂, which should shift nothing, yet its vacuum step lies 0.26 ± 0.05 V from that of the stack with no layer, for an unknown cause. So the zero of these shifts is unsure by about that much, and those from the blank were mostly more negative than the measured ones.", "threshold_shift_of_all_cells_V": {"mean": -0.481, "standard_error": 0.057, "cells": 124, "mean_from_the_stack_with_no_layer": -0.22}, "r2SCAN": {"vacuum_step_hafnia_less_silica_eV": -0.956, "slab_gap_eV": 1.091, "highest_filled_state_shares": {"O": 0.95, "Si": 0.0, "Hf": 0.05, "Ce": 0.0}, "lowest_empty_state_shares": {"O": 0.03, "Si": 0.0, "Hf": 0.0, "Ce": 0.97}, "threshold_shift_V": -1.043, "largest_force_left_eV_per_angstrom": 0.113, "dopants": {"Ce": {"effective_coordination_number": 5.26, "oxygen_bond_angstrom": 2.252, "share_of_its_oxygens_on_Si": 0.36, "share_of_its_oxygens_on_Hf": 0.57}}, "Si_O_Si_bridges": 43, "oxygens_on_one_Si": 10, "O_O_bonds": 0}, "HSE06_on_that_structure": {"vacuum_step_hafnia_less_silica_eV": -0.994, "slab_gap_eV": 2.466}, "structure_from_the_learned_potentials": {"cell_angstrom": [10.5, 10.5, 29.0], "elements": "O O O O Si O O Si O O O Si O O Si O O Si O O O O O O O O O O Si O Si O Si O O Si O Si O O O O Si O Si O O Si O O Si Si Si O O Si O O O O O Si Si O Si Si O Si Si Si O O O O O O O O O O O Hf Hf O Hf Hf O O O O O O O O O O O O O Hf O Hf O Hf O O O Hf O O O O Hf O O O O O Hf O Hf O Hf Hf Hf Hf Hf Hf Hf Hf O O O Hf Hf O O Hf O O O Hf O Hf Ce O O O O O Ce O O Ce O Ce Ce Ce O O O O O O O Ce O Ce", "tags": "101111010100111100110011010010011000100010010101010101110000000101001001112111112221212111222121222222121211122211112212112111112122122222221112111111111111111111111111", "positions_angstrom": [[1.518, 1.843, 9.791], [8.316, 8.392, 5.232], [4.281, 5.258, 9.446], [1.163, 6.522, 13.151], [2.893, 2.101, 10.713], [7.287, 6.636, 11.137], [6.318, 6.711, 5.053], [4.358, 4.85, 11.005], [1.421, 1.264, 5.307], [6.084, 10.388, 10.345], [6.534, 1.057, 5.732], [5.37, 5.598, 5.745], [3.729, 9.554, 9.884], [3.032, 7.472, 8.643], [8.077, 1.532, 13.084], [0.408, 3.698, 11.833], [9.181, 1.003, 5.373], [1.27, 0.757, 8.604], [8.839, 2.009, 11.733], [8.443, 4.508, 12.081], [0.269, 9.429, 5.508], [5.67, 9.144, 5.54], [7.102, 8.884, 12.458], [8.239, 8.692, 9.718], [2.613, 5.385, 7.348], [6.627, 0.963, 12.688], [7.86, 4.992, 7.909], [8.038, 2.604, 7.09], [2.444, 8.635, 9.611], [3.978, 0.631, 5.508], [2.709, 4.539, 5.964], [9.376, 6.27, 9.72], [8.64, 7.399, 10.622], [3.137, 3.019, 6.261], [5.168, 0.045, 7.805], [8.206, 8.943, 8.132], [1.281, 9.7, 9.14], [0.126, 0.5, 5.89], [1.202, 4.577, 5.371], [2.591, 0.856, 7.677], [3.228, 3.656, 11.196], [9.595, 8.329, 7.553], [6.825, 8.054, 5.814], [1.833, 7.925, 10.933], [2.78, 1.459, 6.176], [4.17, 1.621, 9.817], [8.992, 4.563, 5.57], [6.147, 10.094, 11.957], [10.44, 6.802, 5.579], [5.901, 4.312, 11.176], [10.389, 5.257, 6.052], [0.838, 7.817, 12.205], [3.793, 6.082, 8.188], [1.029, 9.025, 13.288], [9.322, 3.649, 9.703], [7.006, 5.234, 11.922], [3.939, 5.173, 5.076], [8.042, 10.459, 7.566], [7.034, 8.044, 7.443], [0.086, 0.824, 7.503], [4.993, 6.322, 7.145], [9.786, 8.22, 5.938], [7.77, 4.099, 6.559], [4.686, 9.696, 12.571], [9.235, 4.966, 8.778], [4.793, 0.167, 9.395], [6.305, 4.276, 5.901], [5.329, 0.082, 6.182], [9.424, 3.448, 11.308], [7.97, 1.132, 6.454], [10.423, 5.112, 7.686], [9.75, 7.878, 11.728], [9.807, 8.802, 18.294], [7.677, 2.153, 18.861], [5.902, 7.182, 23.893], [9.935, 7.097, 20.255], [2.547, 5.318, 18.505], [5.136, 3.653, 20.188], [7.761, 6.588, 16.751], [7.636, 4.969, 19.046], [8.664, 1.93, 22.131], [1.944, 8.927, 23.519], [4.531, 0.178, 22.42], [10.375, 8.194, 15.562], [9.778, 3.68, 22.42], [8.644, 7.064, 18.555], [5.943, 5.425, 21.937], [8.165, 0.653, 16.531], [4.724, 0.126, 20.29], [1.463, 2.153, 14.56], [8.344, 7.176, 23.945], [3.092, 0.178, 23.944], [3.415, 5.428, 22.132], [8.82, 6.72, 14.0], [0.651, 7.18, 23.891], [5.105, 1.466, 17.996], [5.902, 3.678, 23.895], [0.694, 8.926, 21.934], [3.092, 3.678, 23.947], [1.944, 5.428, 23.519], [8.343, 0.177, 23.943], [7.196, 8.927, 23.52], [3.362, 8.342, 14.301], [1.944, 1.926, 23.519], [1.866, 7.221, 20.125], [0.692, 5.428, 21.933], [2.268, 9.347, 18.803], [0.602, 8.917, 19.834], [4.657, 7.252, 20.311], [3.415, 1.929, 22.131], [8.666, 8.927, 22.13], [8.664, 5.429, 22.129], [8.669, 0.131, 18.509], [5.034, 6.152, 18.048], [4.879, 3.672, 16.22], [10.156, 3.84, 20.214], [8.343, 3.679, 23.947], [5.942, 1.92, 21.937], [1.664, 7.495, 15.025], [0.692, 1.919, 21.935], [5.931, 1.751, 19.837], [10.077, 5.507, 18.161], [7.195, 1.926, 23.521], [6.024, 8.969, 19.784], [3.258, 7.398, 18.733], [9.052, 3.604, 18.522], [6.099, 7.701, 16.711], [0.852, 5.476, 19.738], [4.529, 3.679, 22.423], [5.929, 5.518, 19.818], [3.092, 7.178, 23.945], [5.943, 8.926, 21.937], [9.979, 0.071, 20.175], [9.781, 0.179, 22.418], [7.195, 5.428, 23.521], [3.415, 8.928, 22.13], [0.652, 3.68, 23.889], [4.53, 7.18, 22.42], [5.902, 0.179, 23.893], [0.651, 0.178, 23.891], [2.694, 7.335, 16.804], [3.743, 5.279, 16.598], [4.5, 0.702, 15.497], [9.781, 7.179, 22.418], [8.204, 5.027, 14.921], [2.034, 10.214, 15.852], [7.25, 0.048, 19.968], [2.7, 1.337, 12.113], [7.77, 2.63, 14.25], [2.28, 5.376, 15.21], [1.529, 4.063, 13.573], [4.786, 8.801, 18.029], [7.333, 8.875, 18.064], [9.918, 1.937, 15.626], [8.232, 3.556, 16.583], [6.253, 2.059, 16.185], [5.174, 7.538, 13.427], [8.808, 8.771, 14.308], [10.153, 1.941, 17.742], [4.988, 6.478, 15.494], [7.165, 7.244, 19.955], [6.549, 8.602, 15.043], [9.099, 0.49, 13.826], [10.162, 4.041, 14.712], [4.127, 6.06, 12.04], [3.409, 0.102, 17.336], [6.493, 5.544, 13.421], [2.876, 0.068, 13.85]]}, "structure_after_r2SCAN": {"cell_angstrom": [10.5, 10.5, 29.0], "elements": "O O O O Si O O Si O O O Si O O Si O O Si O O O O O O O O O O Si O Si O Si O O Si O Si O O O O Si O Si O O Si O O Si Si Si O O Si O O O O O Si Si O Si Si O Si Si Si O O O O O O O O O O O Hf Hf O Hf Hf O O O O O O O O O O O O O Hf O Hf O Hf O O O Hf O O O O Hf O O O O O Hf O Hf O Hf Hf Hf Hf Hf Hf Hf Hf O O O Hf Hf O O Hf O O O Hf O Hf Ce O O O O O Ce O O Ce O Ce Ce Ce O O O O O O O Ce O Ce", "tags": "101111010100111100110011010010011000100010010101010101110000000101001001112111112221212111222121222222121211122211112212112111112122122222221112111111111111111111111111", "positions_angstrom": [[1.506, 1.85, 9.785], [8.316, 8.392, 5.232], [4.277, 5.229, 9.424], [1.168, 6.497, 13.133], [2.882, 2.088, 10.698], [7.242, 6.613, 11.196], [6.318, 6.711, 5.053], [4.378, 4.797, 10.965], [1.421, 1.264, 5.307], [6.117, 10.44, 10.315], [6.534, 1.057, 5.732], [5.37, 5.598, 5.745], [3.76, 9.549, 9.891], [3.052, 7.48, 8.63], [8.128, 1.538, 13.058], [0.446, 3.663, 11.819], [9.181, 1.003, 5.373], [1.27, 0.757, 8.604], [8.888, 1.966, 11.69], [8.466, 4.462, 12.003], [0.269, 9.429, 5.508], [5.67, 9.144, 5.54], [7.285, 8.955, 12.322], [8.218, 8.672, 9.716], [2.613, 5.385, 7.348], [6.666, 0.977, 12.696], [7.86, 4.992, 7.909], [8.038, 2.604, 7.09], [2.467, 8.635, 9.6], [3.978, 0.631, 5.508], [2.709, 4.539, 5.964], [9.318, 6.249, 9.746], [8.593, 7.39, 10.642], [3.137, 3.019, 6.261], [5.168, 0.045, 7.805], [8.206, 8.943, 8.132], [1.305, 9.703, 9.148], [0.126, 0.5, 5.89], [1.202, 4.577, 5.371], [2.591, 0.856, 7.677], [3.229, 3.634, 11.182], [9.595, 8.329, 7.553], [6.825, 8.054, 5.814], [1.863, 7.897, 10.912], [2.78, 1.459, 6.176], [4.161, 1.617, 9.805], [8.992, 4.563, 5.57], [6.237, 10.114, 11.912], [10.44, 6.802, 5.579], [5.919, 4.242, 11.099], [10.389, 5.257, 6.052], [0.86, 7.773, 12.168], [3.793, 6.082, 8.188], [1.008, 9.014, 13.224], [9.375, 3.623, 9.662], [7.012, 5.14, 11.891], [3.939, 5.173, 5.076], [8.042, 10.459, 7.566], [7.034, 8.044, 7.443], [0.086, 0.824, 7.503], [4.993, 6.322, 7.145], [9.786, 8.22, 5.938], [7.77, 4.099, 6.559], [4.812, 9.657, 12.545], [9.235, 4.966, 8.778], [4.802, 0.174, 9.386], [6.305, 4.276, 5.901], [5.329, 0.082, 6.182], [9.471, 3.41, 11.261], [7.97, 1.132, 6.454], [10.423, 5.112, 7.686], [9.769, 7.849, 11.698], [9.876, 8.814, 18.213], [7.672, 2.192, 18.812], [5.982, 7.162, 23.818], [10.008, 7.086, 20.165], [2.634, 5.301, 18.421], [5.188, 3.645, 20.106], [7.798, 6.528, 16.694], [7.711, 4.962, 18.99], [8.745, 1.91, 22.055], [2.025, 8.907, 23.444], [4.611, 0.158, 22.344], [10.349, 8.012, 15.462], [9.859, 3.66, 22.344], [8.712, 7.057, 18.49], [6.023, 5.405, 21.862], [8.008, 0.676, 16.492], [4.793, 0.086, 20.214], [1.47, 2.119, 14.652], [8.424, 7.156, 23.87], [3.172, 0.158, 23.868], [3.496, 5.408, 22.056], [8.66, 6.694, 13.816], [0.732, 7.16, 23.816], [5.105, 1.416, 17.908], [5.982, 3.658, 23.819], [0.774, 8.906, 21.859], [3.173, 3.658, 23.872], [2.024, 5.408, 23.444], [8.424, 0.157, 23.868], [7.277, 8.907, 23.445], [3.404, 8.19, 14.036], [2.025, 1.906, 23.444], [1.932, 7.203, 20.04], [0.773, 5.408, 21.858], [2.327, 9.325, 18.718], [0.661, 8.892, 19.768], [4.736, 7.236, 20.228], [3.496, 1.909, 22.055], [8.747, 8.907, 22.055], [8.744, 5.409, 22.054], [8.748, 0.147, 18.455], [5.122, 6.149, 17.968], [4.968, 3.669, 16.136], [10.256, 3.802, 20.125], [8.423, 3.659, 23.871], [6.023, 1.9, 21.862], [1.739, 7.528, 15.021], [0.772, 1.899, 21.86], [5.947, 1.736, 19.762], [10.15, 5.484, 18.091], [7.275, 1.906, 23.446], [6.106, 8.958, 19.722], [3.339, 7.372, 18.679], [9.09, 3.587, 18.489], [6.183, 7.705, 16.634], [0.925, 5.452, 19.664], [4.61, 3.659, 22.348], [6.0, 5.504, 19.756], [3.173, 7.158, 23.869], [6.024, 8.906, 21.861], [10.043, 0.046, 20.113], [9.861, 0.159, 22.343], [7.276, 5.408, 23.446], [3.496, 8.908, 22.054], [0.732, 3.66, 23.814], [4.611, 7.16, 22.345], [5.983, 0.159, 23.817], [0.732, 0.158, 23.816], [2.817, 7.32, 16.734], [3.839, 5.269, 16.538], [4.462, 0.611, 15.429], [9.861, 7.159, 22.342], [8.227, 5.051, 14.91], [2.12, 9.803, 15.688], [7.31, 0.053, 19.877], [2.693, 1.314, 12.093], [7.849, 2.656, 14.209], [2.356, 5.37, 15.162], [1.588, 4.073, 13.549], [4.849, 8.806, 17.944], [7.4, 8.819, 17.986], [9.948, 1.993, 15.544], [8.397, 3.532, 16.52], [6.294, 1.977, 16.126], [5.286, 7.442, 13.352], [8.897, 8.734, 14.121], [10.106, 1.777, 17.706], [5.066, 6.48, 15.412], [7.248, 7.228, 19.896], [6.65, 8.56, 14.939], [9.143, 0.513, 13.83], [10.224, 4.062, 14.625], [4.165, 5.993, 12.012], [3.436, 0.005, 17.245], [6.471, 5.352, 13.394], [2.947, -0.061, 13.752]]}, "run_times": ["melt and quench of 2 cells with the learned potential PET-MAD, 64 runs (168 atoms): 2,114 to 5,692 s each on 4 vCPUs (AMD EPYC, Intel Xeon).", "r²SCAN relaxation, 128 runs (168 atoms): 595 to 18,327 s each on 16 vCPUs (AMD EPYC, Intel Xeon).", "HSE06 single point, 4 runs (168 atoms): 548 to 1,435 s each on 16 vCPUs (AMD EPYC, Intel Xeon)."]}